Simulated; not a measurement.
{"step": "Ir(MeCp)(chd)* → Ir(chd)* + (MeCp)*", "covered_by": "CO*, 9 in the cell, or 5.6 a nm²", "abbreviations": {"MeCp": "methylcyclopentadienyl, C6H7", "chd": "1,3-cyclohexadiene, C6H8"}, "face": "Ir(111)", "about": "Part of a network of reactions for the thermal atomic layer deposition of Ir on itself. The slab was cut from the crystal at rev-vdW-DF2's lattice (a = 3.859 Å), and is 11.1 Å thick, with its lowest 67% of atoms held. In rev-vdW-DF2's tests of this slab with Cl, CO and an adatom, a finer k-mesh than the energies' moved an energy of adsorption by up to 0.02 eV (1.0%), a wider cell (where the site was the same) by 0.05 eV (2.3%), and more held layers by 0.06 eV (2.9%), where the percentages are of those energies' mean size.", "method": "Plane-wave PAW DFT in our DFT code. rev-vdW-DF2 made the structures and vibrations, from starts that learned potentials proposed, and r²SCAN+rVV10, optB88-vdW and RPBE are single points on those structures. optB88-vdW is close kin to rev-vdW-DF2, so their agreement shows little. RPBE has no dispersion, so it binds large fragments too weakly, to the slab and to each other. A star marks what is adsorbed. Energies are electronic, with no zero-point energy unless they say so. PET-MAD ran with D3 dispersion. The slab is Ir150, with its lowest 100 atoms held, in a cell of 1.61 nm² by 32.5 Å, with a dipole correction. Its k-mesh is 2×2 shifted for structures and 3×3 shifted for energies, which are extrapolated from a Gaussian smearing of 0.2 eV. Each energy had a search for lower electronic states. rev-vdW-DF2's also tested for a magnet, and the other methods have spin only where it found one. In a bond or a structure the slab's atoms are marked (s) and the layer's (l), and z is from the slab's highest atom under the layer alone. Atoms count as bonded within 1.22 times the sum of their covalent radii plus 0.1 Å, and hollows of different stacking aren't told apart. Wavenumbers are with the slab held still, so by the reduced mass the stretch of a bond to one of its atoms is too low, by up to about half where that atom is much the lighter. The layer is held still too, so the stretch of a heavy atom's bond to one of its light atoms can be several times too low. The layer's copies are spectators, and whatever the equation names is added to them. Every structure has that same count, which stay whole on the slab but are arranged anew, and its energy is taken against the layer alone, as its own search arranged it, which needn't be the lowest way. What is added can squeeze the spectators into the rest of a small cell, which can cost more than on a wide face at this coverage. Only a metal atom that is added, bare or in a complex, may bond to spectators, and not if one of its ligands is their like. Any other bond to one counts as another species, and so as another step. Whether such a layer would form, or last at a process's temperature, isn't tested here. Each reactant and product is at its lowest found, in a cell of its own with the whole layer. But Ir(MeCp)(chd)* was sought by landing the free molecule, so a lower form may lie behind a barrier. A path may pass through such a form, and the values still count from the given one.", "the_layer_alone_in_rev-vdW-DF2": {"copies_by_their_bonds": {"C to 1 Ir": 9}}, "search": "The learned potential PET-MAD began 64 scans, tried tops in 64 further arrangements of the spectators, and refined the lowest. DFT tried 1 of its lowest paths, and a lower one may exist. Moves between sites, of the spectators too, are taken to be faster than the step.", "known_errors": ["Against 15 barriers of small molecules on Ru, Rh, Ir and NiAl, derived from measurements (three are those of functionals that match molecular beams, one of them RPBE), the mean absolute error was 0.41 eV (46% of the mean size) in rev-vdW-DF2, 0.50 (55%) in r²SCAN+rVV10, 0.35 (39%) in optB88-vdW and 0.16 (18%) in RPBE. On average rev-vdW-DF2 put the 7 from the gas 0.56 eV (77%) too low, the 5 splittings on the surface 0.29 eV (31%) too low and the 3 recombinations 0.28 eV (22%) too high. In rev-vdW-DF2, 29 differences between them of over 0.2 eV (0.87 on average) were 58% off, and 86% had the right sign. So rev-vdW-DF2 missed our pass mark (0.2 eV and 25%, with differences under 50% off and 85% right in sign). RPBE met it. Trends between faces are barely tested. No measured case had a halogen, a precursor or a large ligand, or was on Mo or a silicide.", "In all 26 whole reactions that were checked against tabulated enthalpies (of metal halides, carbonyls and RuO₄), all four methods put the way from the gaseous precursor to the film too far uphill, by a mean 1.6 to 1.9 eV a molecule (47% to 57% of the mean size). Their spread doesn't show this error, and how it's shared among the steps is unknown.", "That check is of clean faces. Among spectators only two values were checked, water's binding among O on Ru and CO's barrier to burning among O on Rh (with 0.44 of a layer, against the measured 0.5), and the mean absolute error was 0.18 eV (20% of the mean size) in rev-vdW-DF2, 0.33 (37%) in r²SCAN+rVV10, 0.18 (21%) in optB88-vdW and 0.27 (30%) in RPBE. These are too few for a pass.", "A lower arrangement may exist. A fragment that is no step's reactant has seldom had such a start.", "Of 161 random states and tops on covered faces, a search twice as long from another seed found one lower by over 0.1 eV for 29 (18%), by 1.12 eV at most, and only a higher one for 25. It found one for 1 of the 2 that had none.", "In 14 random cases with no spin in the narrower cells, VASP's r²SCAN+rVV10 gave the saddles' heights over their two ends within 0.008 eV of this program's on average (1.0% of their mean size), and 0.04 eV at worst."], "outcome": "The top is a saddle that was converged on DFT's forces, with a negative curvature along its mode. DFT relaxations from its two sides gave the structures before and after it. Those could stop at 0.05 eV/Å, so either may be a shelf and no true minimum. It's the highest point of a path of several stages, not all of which DFT followed. The reactants are still whole on both sides of this saddle, so it only changes how they're bound. A further search went on from there towards the products, and its top lies 1.77 eV lower in rev-vdW-DF2.", "top_above_the_reactants_eV": {"covered": {"rev-vdW-DF2": 0.81, "r²SCAN+rVV10": 0.76, "optB88-vdW": 0.82, "RPBE": 1.66, "range": "0.90 eV, 89% of their mean size (0.06 eV without RPBE)"}}, "top_above_the_free_molecule_eV": {"covered": {"rev-vdW-DF2": -0.14, "r²SCAN+rVV10": -0.43, "optB88-vdW": -0.41, "RPBE": 2.4, "range": "2.83 eV, 335% of their mean size (0.29 eV without RPBE)", "signs": "differ, but only by RPBE's"}}, "top_above_the_products_eV": {"covered": {"rev-vdW-DF2": 3.49, "r²SCAN+rVV10": 3.85, "optB88-vdW": 3.27, "RPBE": 2.75, "range": "1.10 eV, 33% of their mean size (0.58 eV without RPBE)"}}, "reaction_energy_eV": {"covered": {"rev-vdW-DF2": -2.68, "r²SCAN+rVV10": -3.1, "optB88-vdW": -2.45, "RPBE": -1.09, "range": "2.01 eV, 86% of their mean size (0.65 eV without RPBE)", "signs": "agree"}, "clean": {"rev-vdW-DF2": -2.94, "r²SCAN+rVV10": -3.18, "optB88-vdW": -2.81, "RPBE": -2.25}}, "rates": {"about": "By transition-state theory, at kT/h over the highest in free energy of the top and the two sides, with no tunnelling, diffusion or count of equivalent paths. Where two fragments meet, a constant is per site, and is to be multiplied by both coverages. The adsorbate's atoms vibrate harmonically on a rigid slab, with imaginary modes and those under 50 cm⁻¹ raised to that, which understates the entropy of what is loosely bound. They leave out the layer's own vibrations and the entropy of its arrangements.", "°C": [200, 300, 400], "forward": {"rev-vdW-DF2_zero_point_change_to_the_top_eV": -0.03, "rev-vdW-DF2_prefactor_over_the_top_at_300_°C_per_s": "1.8e+12", "log10_rate_constant_per_s": {"rev-vdW-DF2": [3.9, 5.4, 6.4], "r²SCAN+rVV10": [4.5, 5.8, 6.8], "optB88-vdW": [3.8, 5.3, 6.4], "RPBE": [-5.1, -2.1, 0.1], "range": [9.6, 7.9, 6.7], "range_without_RPBE": [0.7, 0.5, 0.4]}}, "backward": {"rev-vdW-DF2_zero_point_change_to_the_top_eV": -0.03, "rev-vdW-DF2_prefactor_over_the_top_at_300_°C_per_s": "2.6e+13", "log10_rate_constant_per_s": {"rev-vdW-DF2": [-23.6, -17.1, -12.5], "r²SCAN+rVV10": [-27.4, -20.2, -15.2], "optB88-vdW": [-21.2, -15.1, -10.8], "RPBE": [-15.6, -10.5, -6.9], "range": [11.8, 9.7, 8.3], "range_without_RPBE": [6.2, 5.1, 4.4]}}, "from_the_gas": {"about": "Of an ideal gas that is trapped at every collision, and then either leaves or takes this step, on 15 sites a nm². It assumes a free way to where the path begins, which may be a ready hole in the layer, so the real chance may be orders of magnitude lower.", "collisions_per_site_and_s_at_10_Pa": [4300.0, 3900.0, 3600.0], "log10_chance_per_collision_if_the_way_in_is_free": {"rev-vdW-DF2": [-4.1, -4.2, -4.2], "r²SCAN+rVV10": [-1.0, -1.6, -2.0], "optB88-vdW": [-1.2, -1.8, -2.2], "RPBE": [-31.1, -26.5, -23.2], "range": [30.1, 24.9, 21.2], "range_without_RPBE": [3.1, 2.6, 2.2]}}}, "in_rev-vdW-DF2": {"apart": {"Ir(MeCp)(chd)*": "no bond to the slab", "Ir(chd)*": "Ir to 3 Ir", "(MeCp)*": "C to 1 Ir (×5)"}, "along_the_path": {"before": {"eV_against_the_top_on_the_structures_mesh": -0.73, "parting_Ir1–C9_Å": 2.24, "bonded": "no bond to the slab"}, "top": {"eV_against_the_top_on_the_structures_mesh": 0.0, "parting_Ir1–C9_Å": 2.14, "bonded": "no bond to the slab"}, "after": {"eV_against_the_top_on_the_structures_mesh": -0.64, "parting_Ir1–C9_Å": 2.27, "bonded": "Ir to 3 Ir"}}, "at_the_top": {"bonds_to_the_slab_Å": "none, and the nearest contact is 2.26 Å", "own_bonds_Å": {"C2–C6": 1.49, "Ir1–C7": 2.36, "C6–C7": 1.43, "Ir1–C9": 2.14, "C7–C9": 1.45, "Ir1–C11": 2.31, "C9–C11": 1.43, "C6–C13": 1.41, "C11–C13": 1.44, "Ir1–C15": 2.16, "Ir1–C17": 2.17, "C15–C17": 1.43, "Ir1–C19": 2.18, "C17–C19": 1.42, "C19–C21": 1.51, "C21–C24": 1.54, "Ir1–C27": 2.17, "C15–C27": 1.43, "C24–C27": 1.52}, "bader_charge_e": 0.63, "bader_charges_e": {"Ir1": 0.44, "C2": 0.03, "C6": 0.0, "C7": -0.13, "C9": -0.16, "C11": -0.08, "C13": -0.04, "C15": -0.1, "C17": -0.09, "C19": -0.06, "C21": 0.06, "C24": 0.05, "C27": -0.04}, "work_function_eV": {"the_layer_alone": 6.1, "with_it": 4.57}, "wavenumbers_cm-1": "81i 35 47 58 60 74 81 95 109 128 135 178 213 254 271 337 341 360 368 430 530 555 565 582 594 620 773 780 787 797 800 823 833 846 866 875 889 919 943 957 985 995 1000 1004 1009 1026 1039 1049 1105 1122 1160 1197 1214 1218 1248 1290 1294 1312 1329 1354 1374 1385 1405 1418 1423 1434 1439 1449 1475 2923 2927 2933 2940 2964 2980 2989 3001 3012 3025 3047 3058 3102 3124 3163", "to_the_nearest_spectators_Å": ["H28–O(l) 2.23", "H12–O(l) 2.39", "H10–C(l) 2.53"]}}, "notes": ["Ir(MeCp)(chd)* is bound differently on the clean face (C to 1 Ir), so the two faces' values are of unlike states.", "Some of the clean face's values are from a cell of another width.", "The clean face's top is no saddle.", "The two faces' tops are bound in unlike ways, so their difference includes a change of path.", "In RPBE the reactant lies above the free molecule at this structure, so barriers and rates from that state mean little there."], "doubts": ["The barrier to getting through the layer from the gas has no estimate here, and may be what limits this step.", "Some of these results are doubtful; see the notes after them."], "notes_on_the_results": {"doubts": ["Ir(MeCp)(chd)* has no bond to the surface, but a Bader charge of +0.40 e in rev-vdW-DF2. The energy of such a transfer of charge depends on the cell's area, and these functionals tend to overstate it."]}, "run_times": ["a search for a fragment's layers with the learned potential PET-MAD (212 atoms): 5,103 s on 16 vCPUs (AMD EPYC).", "anneals by molecular dynamics, and relaxations with a learned potential, and not DFT (168 atoms): 141 s on one shared H100.", "relaxations with a learned potential, and not DFT (168 atoms): 1 s on one shared H100.", "rev-vdW-DF2 relaxation of a slab in our DFT code, 4 runs (168 atoms): 200 to 463 s each on 16 vCPUs (AMD EPYC, Intel Xeon).", "a run of our DFT code that needed more memory, 3 runs (168 to 196 atoms): 357 to 475 s each on 16 vCPUs (AMD EPYC, Intel Xeon).", "rev-vdW-DF2 single point on a slab in our DFT code, with a search for lower electronic states, 3 runs (168 to 196 atoms): 722 to 1,687 s each on 32 vCPUs (AMD EPYC, Intel Xeon).", "a search for a fragment's poses with the learned potential PET-MAD (178 atoms): 1,003 s on 16 vCPUs (AMD EPYC).", "a search for a step's saddles with the learned potential PET-MAD, 3 runs (178 to 196 atoms): 3,886 to 11,866 s each on 16 vCPUs (AMD EPYC, Intel Xeon).", "a search for a fragment's poses among spectators with the learned potential PET-MAD (196 atoms): 1,370 s on 16 vCPUs (AMD EPYC).", "rev-vdW-DF2 search for a saddle and its ends in our DFT code, with the learned potential PET-MAD choosing the steps, 2 runs (196 atoms): 5,687 to 5,970 s each on 16 vCPUs (Intel Xeon).", "r²SCAN+rVV10 single point on a slab in our DFT code, with a search for lower electronic states, 2 runs (168 to 196 atoms): 895 to 1,005 s each on 16 vCPUs (AMD EPYC).", "optB88-vdW single point on a slab in our DFT code, with a search for lower electronic states, 2 runs (168 to 196 atoms): 350 to 353 s each on 16 vCPUs (AMD EPYC, Intel Xeon).", "RPBE single point on a slab in our DFT code, with a search for lower electronic states, 2 runs (168 to 196 atoms): 244 to 550 s each on 16 vCPUs (AMD EPYC, Intel Xeon).", "rev-vdW-DF2 single point on a slab in our DFT code, with a search for lower electronic states (168 atoms): 229 s on 16 vCPUs (Intel Xeon).", "rev-vdW-DF2 force constants of an adsorbate by finite differences in our DFT code, 5 runs (196 atoms): 3,187 to 10,581 s each on 16 vCPUs (Intel Xeon)."]}